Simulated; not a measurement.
{"formula": "AlSb", "space_group": "F-43m", "property": "band gap under pressure", "method": {"name": "r²SCAN+rVV10, from cells of slightly less and more volume with the shape and atoms relaxed, at 0 K", "program": "dft", "known_error": "In our tests of r²SCAN on nine mostly stiff crystals without moments, the gap's dE/d ln V was on average 1.0 eV from the measured one and its dE/dP 7 meV per GPa, though a soft crystal's error per GPa can be many times that."}, "notes": ["The slopes leave out spin–orbit coupling, which can change them.", "The remaining notes are on the crystal's structure and ground state.", "The gap in r²SCAN+rVV10 is typically 20 to 30% too narrow, by our tests.", "With spin–orbit coupling a gap in r²SCAN+rVV10 is usually too narrow, so it needn't be nearer the real one than the gap without."], "values": {"gap_slope_with_pressure_meV_per_GPa": -23.4, "gap_slope_with_log_volume_eV": 1.34, "least_direct_gap_slope_with_log_volume_eV": -8.47, "hydrostatic_bulk_modulus_GPa": 57.3}, "measured": ["The measured bulk modulus is 58.2 GPa, from the elastic constants, on a single crystal (quoted by Toher et al., arXiv:1611.05714, 2016).", "Crystals usually soften as they warm, so a modulus that is measured at room temperature tends to lie below the true one at 0 K.", "Measured: bulk modulus 58.2 GPa (zincblende).", "Measured: bulk modulus 58.2 GPa.", "Measured: bulk modulus 59.4 GPa (300 K).", "Measured: pressure slope of the gap -16 meV/GPa (indirect, Gamma-X).", "Measured: pressure slope of the gap -15 meV/GPa (indirect gap, Gamma-X).", "Measured: pressure slope of the gap -16 meV/GPa."], "structure": {"cell": {"a": 6.159}, "sites": [["Al", "4a", 0, 0, 0], ["Sb", "4c", 0.25, 0.25, 0.25]], "relaxed_in": "r²SCAN+rVV10", "starting_structure": "a measured one from the Crystallography Open Database"}, "ground_state": {"method": "r²SCAN+rVV10", "program": "dft", "energy_above_hull_meV_per_atom": 0, "band_gap_eV": 1.44, "band_gap_with_spin_orbit_eV": 1.23, "magnetic_order": "none"}, "notes_on_the_results": {"notes": ["With 2% less and more volume (steps of 0.02 in ln V), and the shape and atoms relaxed, the pressure changes by +1.20 and −1.10 GPa, which is a bulk modulus of 57.3 GPa.", "The r²SCAN+rVV10 gap changes by −28 meV when squeezed and by +26 meV when stretched, so dE/d ln V is 1.34 eV and dE/dP is −23.4 meV per GPa.", "The least direct gap changes by +171 meV when squeezed and by −168 meV when stretched, so its dE/d ln V is −8.47 eV and its dE/dP is 147.8 meV per GPa."]}, "run_times": {"this_property": ["r²SCAN+rVV10 relaxation in a fixed cell, 3 runs (2 atoms, 9×9×9 k-mesh, 1 step): 3 s each on 4 vCPUs, summing to 9 s.", "r²SCAN+rVV10 single point with band energies, 3 runs (2 atoms, 6×6×6 k-mesh, bands at 33 k-points): 2 s each on 4 vCPUs (AMD EPYC), summing to 6 s.", "Together these used 60 vCPU-seconds."]}}